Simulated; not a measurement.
{"formula": "SmVO4", "space_group": "I4_1/amd", "property": "Seebeck coefficient against doping and temperature", "of": {"carriers": "electrons"}, "method": {"name": "Boltzmann equation at a constant relaxation time, on r²SCAN's bands with spin–orbit coupling", "program": "VASP 6.6.1 and BoltzTraP2 26.3.1", "known_error": "In our only tests with gaps over 1 eV in r²SCAN, on three oxides and TiCoSb, whose gaps reach 2.2 eV, it fell short of all 14 measured coefficients, typically by a third."}, "notes": ["The bands are VASP's, with its own PAW files, since our DFT code can't give spin–orbit coupling with the PAW files that we made to hold 4f in the core. So their gap without the coupling can differ from the ground state's.", "BoltzTraP2 interpolated the bands from 104 k-points that symmetry leaves distinct, and misses further points near the edges by about 1 meV.", "Each mass is that of one parabolic band with as many electrons and the same conductivity or Seebeck coefficient.", "The values without an axis are for grains of all orientations side by side.", "While one sign of carrier conducts, the coefficient depends on how the relaxation time changes with energy, and not on its length. The second set of values has scattering in proportion to the density of states, which in doped crystals missed measurements by more, nearly always falling short, and sometimes had the wrong sign.", "The highest power factor is sought among the dopings of 10¹⁷ to 10²¹ per cm³ that give the coefficient the carriers' own sign, and leave the Fermi level within 0.5 eV of the gap.", "Doping only moves the Fermi level in the static crystal's bands, which is crude at 10²¹ per cm³. Phonon drag and polarons are left out, and whether the crystal can be so doped or so heated isn't calculated.", "The remaining notes are on the crystal's structure and ground state.", "Sm is calculated as trivalent, with its 4f electrons held in the core, so their moment and levels are left out. Its PAW file is pslibrary's, regenerated with an added f projector that was set by agreement with VASP.", "Sm's empty 4f level may really lie below the conduction band, and narrow the gap.", "The gap in r²SCAN is usually too narrow, unless a real 4f level lies inside it."], "structure": {"origin_choice": 2, "cell": {"a": 7.271, "c": 6.369}, "sites": [["Sm", "4a", 0, 0.75, 0.125], ["V", "4b", 0, 0.25, 0.375], ["O", "16h", 0, 0.069, 0.204]], "relaxed_in": "r²SCAN", "starting_structure": "a measured one from the Crystallography Open Database"}, "values": {"net_doping_per_cm3": [1e+18, 1e+19, 1e+20, 1e+21], "seebeck_coefficient_microvolt_per_K": {"300 K": [-510, -314, -136, -36], "600 K": [-602, -404, -214, -70], "900 K": [-656, -458, -264, -99]}, "seebeck_coefficient_with_scattering_by_density_of_states_microvolt_per_K": {"300 K": [-458, -264, -98, -14], "600 K": [-548, -351, -165, -31], "900 K": [-599, -402, -209, -50]}, "seebeck_coefficient_by_axis_microvolt_per_K": {"a": {"300 K": [-511, -315, -137, -37], "600 K": [-603, -405, -215, -72], "900 K": [-657, -459, -265, -100]}, "c": {"300 K": [-510, -314, -136, -35], "600 K": [-600, -403, -212, -68], "900 K": [-654, -456, -262, -97]}}, "conductivity_over_relaxation_time_1e18_per_ohm_m_s": {"300 K": [0.024, 0.24, 2.3, 19], "600 K": [0.023, 0.23, 2.2, 19], "900 K": [0.021, 0.21, 2.1, 18]}, "conductivity_over_relaxation_time_by_axis_1e18_per_ohm_m_s": {"a": {"300 K": [0.022, 0.22, 2.1, 18], "600 K": [0.02, 0.2, 2.0, 17], "900 K": [0.019, 0.19, 1.9, 16]}, "c": {"300 K": [0.029, 0.29, 2.8, 23], "600 K": [0.027, 0.27, 2.6, 22], "900 K": [0.025, 0.25, 2.4, 20]}}, "fermi_level_above_the_conduction_band_bottom_eV": {"300 K": [-0.09, -0.03, 0.06, 0.28], "600 K": [-0.23, -0.11, 0.02, 0.27], "900 K": [-0.4, -0.22, -0.03, 0.25]}, "conductivity_mass_in_electron_masses": {"300 K": [1.2, 1.2, 1.2, 1.5], "600 K": [1.2, 1.2, 1.3, 1.5], "900 K": [1.3, 1.3, 1.4, 1.6]}, "seebeck_mass_in_electron_masses": {"300 K": [1.1, 1.1, 1.2, 1.2], "600 K": [1.2, 1.2, 1.2, 1.2], "900 K": [1.2, 1.2, 1.2, 1.2]}, "highest_power_factor_over_relaxation_time_1e10_W_per_m_K2_s": {"300 K": 4.4, "600 K": 12, "900 K": 19}, "doping_at_that_power_factor_per_cm3": {"300 K": 1e+20, "600 K": 3e+20, "900 K": 4e+20}, "seebeck_coefficient_at_that_power_factor_microvolt_per_K": {"300 K": -136, "600 K": -141, "900 K": -150}, "gap_of_these_bands_eV": 3.36}, "ground_state": {"method": "r²SCAN", "program": "our DFT code", "energy_above_hull_meV_per_atom": 0, "magnetic_order_without_4f_moments": "none"}, "notes_on_the_results": {"notes": ["The bands have a gap of 3.36 eV, against a gap of 3.36 eV without spin–orbit coupling. The 4f electrons of Sm are held in the core. That leaves out their moments, which would scatter the carriers, and their levels, which may lie in the gap and trap them.", "Within 0.3 eV of their bottom, the conduction bands have minima at Γ (one valley)."]}, "run_times": {"this_property": ["VASP, r²SCAN single point, 2 runs (12 atoms): 84 s (3×3×3 k-mesh, light settings) and 3.8 min (5×5×5 k-mesh) on 4 vCPUs (AMD EPYC).", "VASP, r²SCAN single point with band energies (12 atoms, 4×4×4 k-mesh, bands at 79 k-points): 11 min on 4 vCPUs (AMD EPYC).", "VASP, r²SCAN+SOC single point with band energies, 2 runs (12 atoms, 4×4×4 k-mesh): 9.7 min (bands at 30 k-points) and 15 min (bands at 102 k-points) on 16 vCPUs (AMD EPYC).", "BoltzTraP2, band interpolation and Boltzmann transport (12 atoms, 12 bands, 104 irreducible k-points): 5 s on 4 vCPUs (Intel Xeon).", "BoltzTraP2, band interpolation and search for valleys (12 atoms, 12 bands, 104 irreducible k-points): 2 s on 4 vCPUs (Intel Xeon).", "Together these used 7.7 vCPU-hours."]}}